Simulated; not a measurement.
{"formula": "Eu2HoTaO6", "space_group": "P2_1/c", "property": "Mössbauer parameters", "of": {"nucleus": "151Eu"}, "method": {"name": "r²SCAN", "program": "our DFT code", "known_error": "In our tests its isomer shifts missed 26 measured ones by 1.3 mm/s on average, of a range of 14."}, "notes": ["The parameters are for atoms at rest. Velocities are for the γ ray of 21.54 keV. The coupling is eQVzz, for the ground level's tabulated quadrupole moment Q of +903 mb (Stone, IAEA, INDC(NDS)-0833, 2021).", "Spin–orbit coupling is left out, which can move the gradients at and beside Eu and Ta. In our tests it moved some heavy elements' by next to nothing, and Bi's in Bi₂Se₃ by over half.", "The gradients are those of the magnetic state, whose order, uneven filling of the orbitals or slight distortion can give a site a gradient or an asymmetry that the structure's symmetry forbids.", "The remaining notes are on the crystal's structure and ground state.", "Ho is calculated as trivalent, with its 4f electrons held in the core, so their moment and levels are left out. Its PAW file is pslibrary's, regenerated with an added f projector that was set by agreement with VASP.", "r²SCAN can make the volume of a compound of divalent Eu 5% too small.", "r²SCAN puts europium's filled 4f states too high, so the real gap may be much wider than r²SCAN's.", "r²SCAN can choose the wrong magnetic order, or give one to a crystal that really has none."], "caution": "The crystal's structure or ground state is in some doubt; see the notes after the results.", "values": {"sites": {"Eu": {"isomer_shift_mm_per_s": -12.2, "quadrupole_coupling_mm_per_s": -13.34, "Vzz_1e21_V_per_m2": -10.6, "asymmetry": 0.14, "Vzz_axis": "at 52° to its shortest bond (to O)"}}}, "structure": {"cell": {"a": 5.75, "b": 5.871, "c": 9.983, "beta": 124.93}, "sites": [["Eu", "4e", 0.2621, 0.0456, 0.7497], ["Ho", "2a", 0, 0, 0], ["Ta", "2d", 0.5, 0, 0.5], ["O", "4e", 0.1738, 0.0275, 0.2649], ["O", "4e", 0.2694, 0.6962, 0.0464], ["O", "4e", 0.3582, 0.2233, 0.0509]], "relaxed_in": "r²SCAN", "starting_structure": "a calculated one from the Materials Project"}, "ground_state": {"method": "r²SCAN", "program": "our DFT code", "energy_above_hull_meV_per_atom": 0, "magnetic_order_without_the_4f_moments_of_Ho": "antiferromagnetic"}, "notes_on_the_results": {"notes": ["No hyperfine field is given, since in our tests at Eu and Gd its contact part was 3 to 8 times the whole measured field.", "The isomer shift is against EuF₃, from the density at the nucleus by a straight line that is fitted to the measured shifts of 26 sites. It spreads the shifts of Eu(II) about half as widely again as they are measured. For Eu(III) it has held only in oxides and a fluoride. Beside Cl and Br, r²SCAN left that ion partly divalent, and its shift 4 mm/s too low. We haven't compared this nucleus's calculated couplings with measured ones. Any hyperfine field from the 4f moments of Ho is left out.", "The remaining notes are on the crystal's structure and ground state.", "Learned potentials relaxed some other structures of this formula and put them higher, and DFT didn't calculate them, so one may still be lower.", "Going by its formulas, the lowest mixture of competing phases holds more trivalent Eu than the crystal does. r²SCAN binds that ion too weakly, and so puts the crystal too low against that mixture.", "A further run in VASP shows that spin–orbit coupling may open, close or invert a gap in the ground state."]}, "run_times": {"this_property": ["Our DFT code, r²SCAN single point with electric field gradients (20 atoms, 150 k-points, spin-polarised): 97 s on 16 vCPUs (AMD EPYC)."]}}